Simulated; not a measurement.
{"formula": "Cu3(PO4)F3", "space_group": "R3", "property": "effective masses", "method": {"name": "r²SCAN without spin–orbit coupling or phonons, as the bare bands' conductivity masses, averaged over each edge's carriers at 300 K", "program": "The DFT code and BoltzTraP2 26.3.1"}, "notes": ["A carrier's mass is the harmonic mean over directions.", "The distance to the next band is the least at one k-point, among the states within 0.1 eV of the edge.", "The moments are held in their order, which a real crystal may have lost at 300 K. Another order, even of nearly the same energy, can halve or double a heavy mass.", "The remaining notes are on the crystal's structure and ground state.", "r²SCAN can choose the wrong magnetic order, or give one to a crystal that really has none."], "caution": "Some of these results are doubtful; see the notes after them.", "values": {"electron_mass_mₑ": 5.8, "electron_masses_by_direction_mₑ": {"in the ab plane": 5.3, "along c": 7.2}, "electron_density_of_states_mass_mₑ": 4.5, "effective_density_of_conduction_states_at_300_K_per_cm3": 2.4e+20, "distance_to_the_next_conduction_band_of_its_spin_eV": 0.11, "hole_mass_mₑ": 21, "hole_masses_by_direction_mₑ": {"in the ab plane": 38, "along c": 12}, "hole_density_of_states_mass_mₑ": 25, "effective_density_of_valence_states_at_300_K_per_cm3": 3.1e+21, "distance_to_the_next_valence_band_of_its_spin_eV": 0.0}, "structure": {"cell": {"a": 11.045, "c": 4.484}, "sites": [["Cu", "9b", 0.0329, 0.187, 0], ["P", "3a", 0, 0, 0.5496], ["O", "3a", 0, 0, 0.1938], ["O", "9b", 0.0408, 0.8932, 0.6586], ["F", "9b", 0.1311, 0.3833, 0.9486]], "relaxed_in": "r²SCAN", "starting_structure": "a calculated one from the Open Quantum Materials Database"}, "ground_state": {"method": "r²SCAN", "program": "dft", "energy_above_hull_meV_per_atom": 127, "magnetic_order": "antiferromagnetic"}, "notes_on_the_results": {"notes": ["HSE06 puts a band edge in another valley, so the masses may differ from these.", "The gap of these bands, 1.67 eV, is well under HSE06's, 4.03, but HSE06 can overstate the gaps of such compounds, so either may be the nearer.", "The magnetic cell is twice as large as the crystal's primitive cell. That folds the bands, so the next band can be the same one, brought from another wavevector.", "The remaining notes are on the crystal's structure and ground state.", "Without a U, the gap in r²SCAN of a compound with moments on an open d shell can be several times too narrow."], "on_the_method": {"known_error": "We have no test on magnets or on bands as narrow as its electrons' and holes', whose masses depend strongly on the functional, and whose real carriers often hop as small polarons."}}, "run_times": {"this_property": ["r²SCAN single point with band energies, 7 runs (22 atoms, 160 k-points, spin-polarised): from 17 s (bands at 3 k-points) to 2.5 min (bands at 320 k-points) on 16 vCPUs (AMD EPYC), summing to 8.6 min.", "BoltzTraP2, band interpolation and Boltzmann transport (22 atoms, 18 bands, 378 irreducible k-points): 24 s on 4 vCPUs (AMD EPYC).", "Together these used 2.3 vCPU-hours."]}}